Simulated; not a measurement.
{"formula": "PrAuSn", "space_group": "P6_3/mmc", "property": "plasma frequency and Fermi velocity", "method": {"name": "r²SCAN", "program": "Our DFT code and BoltzTraP2 26.3.1", "known_error": "In our tests on 28 metals, its plasma frequencies missed the measured ones by 13% in the median and were mostly too high, most of all in the magnets Fe and FeSn, at 1.7 and 2.6 times the measured."}, "notes": ["BoltzTraP2 interpolated the bands from 308 irreducible k-points. The sums over the Fermi surface are at 300 K, without spin–orbit coupling. The plasma frequency is Drude's, unscreened. All electrons are taken to have one mean free path λ, which isn't calculated. Correlations that make electrons heavier are left out.", "The remaining notes are on the crystal's structure and ground state.", "A real form can lie above another if it is made at high pressure or temperature. DFT can also misrank two forms, as r²SCAN puts rutile above anatase, and hcp Co above bcc.", "Pr is calculated as trivalent, with its 4f electrons held in the core, so their moment and levels are left out. Its PAW file is pslibrary's, regenerated with an added f projector that was set by agreement with VASP.", "The ground state's values with spin–orbit coupling are our DFT code's without it, plus the changes that VASP finds in r²SCAN, since our DFT code can't add it with our PAW files that hold 4f electrons in the core."], "values": {"plasma_frequency_eV": 2.36, "rms_fermi_velocity_1e5_m_per_s": 3.97, "resistivity_times_mean_free_path_1e-16_ohm_m2": 45.4, "lowest_plasma_frequency_eV": 1.52, "highest_plasma_frequency_eV": 2.69, "resistivity_times_mean_free_path_along_best_axis_1e-16_ohm_m2": 36.8, "resistivity_times_mean_free_path_along_worst_axis_1e-16_ohm_m2": 86.1}, "structure": {"cell": {"a": 4.695, "c": 8.18}, "sites": [["Pr", "2a", 0, 0, 0], ["Au", "2c", "1/3", "2/3", 0.25], ["Sn", "2d", "1/3", "2/3", 0.75]], "relaxed_in": "r²SCAN", "starting_structure": "a calculated one from the Materials Project"}, "ground_state": {"method": "r²SCAN", "program": "our DFT code", "energy_above_hull_meV_per_atom": 53, "magnetic_order_without_4f_moments": "none"}, "notes_on_the_results": {"notes": ["The plasma frequency is 2.69 eV in the ab plane and 1.52 along c, with a root mean square of 2.36. On their own k-mesh, these sums have 0.35 states per eV and atom at the Fermi level.", "The resistivity times λ is 36.8 × 10⁻¹⁶ Ω m² in the ab plane and 86.1 along c, with a harmonic mean of 45.4.", "The remaining notes are on the crystal's structure and ground state.", "The crystal lies 53 meV per atom above another structure of this formula, one built by analogy with a form of SmAuSn, in space group F-43m."]}, "run_times": {"this_property": ["Our DFT code, r²SCAN single point with band energies, 2 runs (6 atoms, 405 k-points): 9 s (bands at 56 k-points) and 16 s (bands at 120 k-points) on 4 vCPUs (AMD EPYC).", "Our DFT code, r²SCAN single point with band energies, 3 runs (6 atoms, 405 k-points): from 8 s (bands at 308 k-points) to 15 s (bands at 320 k-points) on 16 vCPUs (AMD EPYC), summing to 34 s.", "BoltzTraP2, band interpolation and Boltzmann transport, 3 runs (6 atoms, 6 bands): from 5 s (56 irreducible k-points) to 6 s (308 irreducible k-points) on 4 vCPUs (Intel Xeon), summing to 16 s.", "Together these used 12 vCPU-minutes."]}}